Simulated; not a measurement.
{"formula": "AlPS4", "space_group": "P-42c", "property": "spin–orbit splittings at the band edges", "method": {"name": "r²SCAN with spin–orbit coupling", "program": "dft", "known_error": "In our tests on 11 semiconductors with no atom heavier than tellurium, r²SCAN's split-off energies were typically 5% under the measured ones (in Carrier and Wei, arXiv:cond-mat/0403409), while its gaps are usually too narrow, and its spin splittings have had only one test against measurement (Sakano et al., arXiv:1205.3005)."}, "notes": ["The bands, and so the gap, were made self-consistent with spin–orbit coupling, with no atom moved.", "The remaining notes are on the crystal's structure and ground state.", "The gap in r²SCAN+rVV10 is typically 20 to 30% too narrow, by our tests."], "structure": {"cell": {"a": 5.678, "c": 8.968}, "sites": [["Al", "2a", 0, 0, 0.25], ["P", "2b", 0.5, 0, 0.25], ["S", "8n", 0.2042, 0.2764, 0.6235]], "relaxed_in": "r²SCAN+rVV10", "starting_structure": "a calculated one from the Materials Project"}, "values": {"r²SCAN_gap_without_the_coupling_eV": 2.96, "r²SCAN_gap_with_the_coupling_eV": 2.96, "valence_top_at": "M", "conduction_bottom_at": "Γ", "valence_spin_splitting_meV": 0, "valence_spin_splitting_coefficient_α_eV_Å": "under 0.05", "conduction_spin_splitting_meV": 0, "conduction_spin_splitting_coefficient_α_eV_Å": "under 0.05"}, "ground_state": {"method": "r²SCAN+rVV10", "program": "dft", "energy_above_hull_meV_per_atom": 0, "magnetic_order": "none"}, "notes_on_the_results": {"notes": ["Without the coupling, neither edge is a threefold level that lies clear of the other bands, so no split-off energy is given.", "Spins at the valence edge: the band's two branches lie within 1 meV of each other. Near M they have no splitting that is linear in k, or one with a coefficient under 0.05 eV Å.", "Spins at the conduction edge: the band's two branches lie within 1 meV of each other. Near Γ they have no splitting that is linear in k, or one with a coefficient under 0.05 eV Å."]}, "run_times": {"this_property": ["r²SCAN single point, 2 runs (12 atoms): 4 s (36 k-points) and 9 s (150 k-points) on 4 vCPUs (AMD EPYC).", "r²SCAN single point with band energies, 3 runs (12 atoms, 36 k-points): from 7 s (bands at 13 k-points) to 13 s (bands at 44 k-points) on 4 vCPUs, summing to 27 s.", "r²SCAN+SOC single point with band energies (12 atoms, 36 k-points, with a search for the band edges): 56 s on 16 vCPUs (AMD EPYC).", "Together these used 18 vCPU-minutes."]}}